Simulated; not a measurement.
{"title": "A matched pair for the selective deposition of Mo: MoOCl₄, with SiMe₂(NMe₂)₂ as the inhibitor, on TiN(100) and on SiO₂", "precursor": "MoOCl₄ [tetrachlorooxomolybdenum]", "inhibitor": "SiMe₂(NMe₂)₂ [bis(dimethylamino)dimethylsilane]", "co-reactant": "H₂ [hydrogen]", "series": ["Selective deposition: each precursor, after SiMe₂(NMe₂)₂ [bis(dimethylamino)dimethylsilane], on two surfaces. The first is bare TiN(100), and the second is amorphous SiO₂ with 4.1 OH per nm²", "Selective deposition: MoOCl₄ [tetrachlorooxomolybdenum], after each inhibitor, on two surfaces. The first is bare TiN(100), and the second is amorphous SiO₂ with 4.1 OH per nm²"], "method": "Plane-wave PAW DFT, on periodic slabs. Learned potentials quenched any glass and proposed the poses and paths, and r²SCAN+rVV10 refined the lowest, so it gives the structures, bond lengths and charges. The other functionals' energies are single points on those structures, with hybrids only where the slab has a gap. A lower pose or path may exist, and only a few sorts of first reaction were searched. On a layer those were up to three sorts at what is left of the surface, and one attack on the inhibitor.", "known_errors": "Such calculations failed our test of whether they predict a measured selectivity. A kinetic rule, which we fixed beforehand, turned their energies into a call of growth on one surface, on the other, or with no selectivity. It was right for 22 of 50 published cases (44%), where always saying “no selectivity” is right for 25. Of the 25 selective cases it got 6 and had 3 backwards, and it called 9 of the other 25 selective. Where all the functionals agreed it was right for 19 of 38. On 24 further cases it got 11, as does that same guess. This tests the slabs, the energies and that rule together, and says nothing of any one energy's accuracy. The simpler comparisons of rates that are given here weren't tested themselves, and neither they nor the methods' agreement should be read as a forecast of whether or where a film grows. Each surface is one small, ideal patch, which is taken to stay as it is. A rate is that of the most reactive site that was found, however scarce, so a face with few such sites can seem as reactive as one with many. Steps, grain boundaries, dirt, later reactions, the precursor's decomposition in the gas and the growth of nuclei are left out, so a ratio of first steps' rates isn't a film's selectivity. This method's transition states missed our check against measurements: r²SCAN+rVV10 put 18 of 19, mostly of small molecules on silicon and metals, lower against the gas than experiments do, and was off by 0.38 eV on average (76% of their mean size, or 3.7 decades in a rate at 250 °C), and rev-vdW-DF2 by 0.30 eV (59%). A second check judged r²SCAN+rVV10's mean errors by pass marks that we fixed beforehand. Its measurements are mostly of small molecules, and its desorptions mostly of weakly bound ones, near 200 K. The 55 free-energy barriers to desorption from metals were 22% off, mostly too high, which passes, but is no better than guessing one value for all (rev-vdW-DF2 was 30% off, mostly too low, and misses). Without Au and Ag r²SCAN+rVV10's error is 32%, which would miss. The 31 on bare oxides and graphite were 18% off, which passes (rev-vdW-DF2 was 29% off, and misses). The 20 prefactors of desorption were 1.5 decades off, mostly too high, which only just passes, but is no better than guessing one value for all. The 16 free-energy barriers to a first reaction on metals were 26% off, mostly too low, which misses (rev-vdW-DF2 was 26% off, mostly too low, and misses). The 14 free-energy barriers to a layer's decomposition on metals were 51% off, mostly too high, which misses, and is no better than guessing one value for all (rev-vdW-DF2 was 50% off, and misses). The worst was four times too high, in a perfect layer that left its fragments no free site, and 3 more layers gave no value. The 10 chances that a precursor reacts at a collision were 4.2 decades off, too high in 8, which misses, and is no better than guessing one value for all (rev-vdW-DF2 was 4.0 decades off, too high in 8, and misses). About half of those references are our estimates from the dose that saturates a face, whereas the calculation is for its best site. The 12 chances that H₂ or CH₄ reacts at a collision with a metal were 1.6 decades off, too high in 12, which passes (rev-vdW-DF2 was 1.0 decades off, too high in 10, and passes). The 43 full layers' densities were 27% off, which misses. On metals the outcome was right for 42 of 43 molecules that react on heating, and 18 of 27 that leave whole, which misses. Another 5 of its slowest cases hadn't ended. No rate was checked for a precursor of Mo, Ru or Hf, on a native oxide, or for any precursor on a layer. The SiO₂ slab isn't in its lowest form. The values here count from the slab as it was prepared, unless they say otherwise.", "definitions": "Energies are electronic ones, in eV, with no zero-point term. A binding energy, a top and a reaction energy count from the surface and the molecule apart, and are negative where they lie lower. A reaction's top is its highest saddle, or what stands in for one, and its products may lie higher still. Its barrier is that top above the whole molecule's bound state, as it's given. No barrier was searched between that state and the gas or a path's start, so the desorption barrier is taken as the binding's size. A reaction's values are those of the site where its path was followed, and its product may lie lower at another. A table of the fastest reaction's rates takes each method's own fastest at each temperature. But on a layer each reaction's way in from the gas was followed too, and gives the top where it's the harder step. A layer's loss counts from the intact layer, with any co-reactant apart. It's that of one of the better-held molecules, so a weaker one may go sooner, and the last ones later. A method that has no value for it is given r²SCAN+rVV10's in the fates. Those and the uptakes are a freshly dosed layer's, before any co-reactant. A star marks what is bound to the surface, and ·H a molecule or ligand that has taken up a hydrogen.", "rates": {"about": "Rates are by transition-state theory, from each named method's energies on r²SCAN+rVV10's structures, with a value for each temperature. The spread is the range of the methods' logarithms. rev-vdW-DF2 and optB88-vdW are close kin, so their agreement shows little. Gases are ideal, with their translation, rigid rotation, symmetry number and spin. Calculated vibrations are r²SCAN+rVV10's harmonic ones, of the whole molecule and of the surface's light atoms that it engages. A small imaginary one counts as real, and any under 50 cm⁻¹ is raised to that. Vibrations from the clean face are r²SCAN+rVV10's harmonic ones for the same sort of state without the inhibitor, so they leave out any entropy that crowding takes. Estimated vibrations come from a rule of ours, which turns a gas's rigid motions into soft vibrations and is fitted to calculated ones, so their prefactors are only typical ones. On 919 calculated states, most of them outside that fit, it misses the free energy's thermal part by 12% on average (about 13-fold in a rate at 280 °C), and by far more with bulky ligands, so it's shifted to match a like calculated state where there is one. Every site is taken to cover 0.2 nm², to match the calculated one, to ignore its neighbours and to trap each molecule that strikes it while it's empty. Desorption follows from that by detailed balance. “At once” marks a constant over kT/h, about 10¹³ s⁻¹, where this theory fails and no spread is given. A reaction's rate is how fast an unreacted site is converted for good, if that were its only reaction. A product can fall back until its by-product leaves, or until a further step uses it up, which is assumed to take a second. Only the time that a site spends unreacted is counted, so a rate can exceed that step's. A layer's group that leaves as a molecule counts as lost only once it's in the gas. An H atom that splits off an arriving molecule on a metal is assumed not to return. The rate includes the wait for a molecule, so it can't exceed the collisions, and methods that all reach that limit may still differ on the barrier. Tunnelling, other conformers and a weakly bound molecule's free gliding are left out, so the spread isn't the whole error. These are single steps on an ideal face, and not rates of growth.", "celsius": [250, 400, 550], "pressures_Pa": {"precursor": 10, "inhibitor": 100, "co-reactant": 100}}, "surfaces": {"TiN(100)": {"is": "bare TiN(100)", "work_function_eV": {"r²SCAN+rVV10": 2.79}}, "SiO₂": {"is": "amorphous SiO₂ with 4.1 OH per nm²", "note": "This is one patch of 1.5 nm² of one glass, whose sites differ from each other and from other patches'. It has strained small rings, and hollows about 5 Å deep.", "slab's_band_edges_from_the_vacuum_eV": {"r²SCAN+rVV10": {"highest_filled": -8.15, "lowest_empty": -1.93}, "HSE06-D3(BJ)": {"highest_filled": -9.09, "lowest_empty": -1.75}}}}, "precursor_on_the_clean_surfaces": {"TiN(100)": {"cell": "1.16 nm², 104 atoms before the gas, 3×3 k-points and 540 eV", "doubts": ["Some of these results are doubtful; see the notes after them."], "whole_molecule": {"held_by": "1 bond between its O and the face's Ti, 3 bonds between its Cl and the face's Ti and 1 bond between its Mo and the face's N", "shortest_distances_Å": {"its O to the face's Ti": 1.75, "its Cl to the face's Ti": 2.41, "its Mo to the face's N": 2.2}, "its_most_stretched_bond": "Mo–O, by 22%", "bader_charge_of_the_bound_molecule_e": -1.71, "binding_energy_eV": {"r²SCAN+rVV10": -6.12, "rev-vdW-DF2": -5.04, "optB88-vdW": -5.32, "spread": "1.08 eV (18%)"}, "vibrations": "calculated", "desorption": {"log10_prefactor_per_second_at_400_C": 18.3, "log10_rate_constant_per_second": {"r²SCAN+rVV10": [-39.4, -26.5, -18.4], "rev-vdW-DF2": [-29.1, -18.5, -11.8], "optB88-vdW": [-31.7, -20.5, -13.5], "spread": [10.3, 8.0, 6.6]}}}, "fastest_reaction_by_r²SCAN+rVV10_at_400_C": {"equation": "MoOCl₄ → MoOCl₃* + Cl*", "doubts": ["Some of these results are doubtful; see the notes after them."], "sort": "scission of its Mo–Cl bond", "lengths_at_its_top_Å": {"Mo–Cl, parting": 3.35}, "bader_charge_of_the_gas's_atoms_at_its_end_e": -2.06, "barrier_eV": {"r²SCAN+rVV10": 0.66, "rev-vdW-DF2": 0.57, "optB88-vdW": 0.55, "spread": "0.11 eV (17%)"}, "top_eV": {"r²SCAN+rVV10": -5.46, "rev-vdW-DF2": -4.47, "optB88-vdW": -4.76, "spread": "0.99 eV (18%)"}, "reaction_energy_eV": {"r²SCAN+rVV10": -6.42, "rev-vdW-DF2": -5.38, "optB88-vdW": -5.67, "spread": "1.04 eV (16%)"}, "vibrations": "calculated", "log10_prefactor_per_second_at_400_C": 12.6, "notes_on_the_results": {"doubts": ["By r²SCAN+rVV10 at 400 °C its product mostly falls back, so its rate rests on the assumed further step, and would be higher if that is quicker."]}}, "log10_rate_of_the_fastest_reaction_per_site_per_second": {"r²SCAN+rVV10": [2.8, 2.1, 1.7], "rev-vdW-DF2": [3.1, 2.4, 2.0], "optB88-vdW": [3.2, 2.5, 2.1], "spread": [0.4, 0.4, 0.4]}, "notes_on_the_results": {"doubts": ["The bound molecule has a bond far longer than in the gas (Mo–O, by 22%), so it's only loosely called whole."]}}, "SiO₂": {"cell": "1.45 nm², 101 atoms before the gas, 1×1 k-points and 540 eV", "whole_molecule": {"held_by": "1 bond between its Mo and the face's O and 1 hydrogen bond between its Cl and the face's H", "shortest_distances_Å": {"its Mo to the face's O": 2.42, "its Cl to the face's H": 2.36}, "its_most_stretched_bond": "Mo–Cl, by 4%", "bader_charge_of_the_bound_molecule_e": -0.02, "binding_energy_eV": {"r²SCAN+rVV10": -0.96, "rev-vdW-DF2": -0.78, "optB88-vdW": -0.95, "HSE06-D3(BJ)": -0.97, "ωB97M-V": -0.99, "spread": "0.21 eV (22%)"}, "vibrations": "calculated", "desorption": {"log10_prefactor_per_second_at_400_C": 17.2, "log10_rate_constant_per_second": {"r²SCAN+rVV10": [9.2, 11.0, 12.1], "rev-vdW-DF2": [10.9, 12.3, 13.2], "optB88-vdW": [9.3, 11.0, 12.1], "HSE06-D3(BJ)": [9.0, 10.9, 12.0], "ωB97M-V": [8.9, 10.7, 11.9], "spread": [2.0, 1.6, 1.3]}}}, "fastest_reaction_by_r²SCAN+rVV10_at_400_C": {"equation": "O–H* + MoOCl₄ → O–MoOCl₃* + HCl", "doubts": ["Some of these results are doubtful; see the notes after them."], "sort": "exchange of its Cl with the face's O–H", "lengths_at_its_top_Å": {"O–Mo, forming": 3.18}, "barrier_eV": {"r²SCAN+rVV10": 0.66, "rev-vdW-DF2": 0.58, "optB88-vdW": 0.61, "HSE06-D3(BJ)": 0.63, "ωB97M-V": 0.68, "spread": "0.10 eV (15%)"}, "top_eV": {"r²SCAN+rVV10": -0.3, "rev-vdW-DF2": -0.2, "optB88-vdW": -0.33, "HSE06-D3(BJ)": -0.34, "ωB97M-V": -0.31, "spread": "0.14 eV (47%)"}, "reaction_energy_with_the_by_product_in_the_gas_eV": {"r²SCAN+rVV10": 0.03, "rev-vdW-DF2": 0.08, "optB88-vdW": -0.03, "HSE06-D3(BJ)": -0.04, "ωB97M-V": -0.06, "spread": "0.14 eV"}, "the_same_with_the_product_settled_to_a_lower_form_which_the_rates_do_not_use_eV": {"r²SCAN+rVV10": -0.5, "rev-vdW-DF2": -0.35, "optB88-vdW": -0.5, "HSE06-D3(BJ)": -0.54, "ωB97M-V": -0.63, "spread": "0.28 eV (56%)"}, "desorption_barrier_of_the_by_product_eV": {"r²SCAN+rVV10": 0.5, "rev-vdW-DF2": 0.4, "optB88-vdW": 0.44, "HSE06-D3(BJ)": 0.42, "ωB97M-V": 0.36, "spread": "0.14 eV (28%)"}, "vibrations": "calculated", "log10_prefactor_per_second_at_400_C": 13.0, "notes_on_the_results": {"doubts": ["Its top is that of an earlier step, on the one way that DFT traced back from its path's start, and another way might be lower."]}}, "log10_rate_of_the_fastest_reaction_per_site_per_second": {"r²SCAN+rVV10": [1.4, 1.0, 0.8], "rev-vdW-DF2": [0.5, 0.3, 0.2], "optB88-vdW": [1.8, 1.3, 1.0], "HSE06-D3(BJ)": [1.9, 1.4, 1.1], "ωB97M-V": [1.6, 1.1, 0.9], "spread": [1.4, 1.1, 0.9]}, "other_reactions": [{"equation": "O–H* + MoOCl₄ → O–MoCl₄(OH)*", "doubts": ["Some of these results are doubtful; see the notes after them."], "r²SCAN+rVV10": {"top_eV": -0.11, "reaction_energy_eV": -0.13}, "notes_on_the_results": {"doubts": ["At 400 °C its product mostly falls back.", "Its product is only a shoulder just past the saddle, and no settled form of it was found."]}}]}}, "inhibitor_on_the_clean_surfaces": {"TiN(100)": {"cell": "1.16 nm², 104 atoms before the gas, 3×3 k-points and 510 eV", "whole_molecule": {"held_by": "2 bonds between its N and the face's Ti", "shortest_distances_Å": {"its N to the face's Ti": 2.5}, "its_most_stretched_bond": "Si–N, by 4%", "bader_charge_of_the_bound_molecule_e": -0.07, "binding_energy_eV": {"r²SCAN+rVV10": -1.43, "rev-vdW-DF2": -1.17, "optB88-vdW": -1.4, "spread": "0.26 eV (18%)"}, "vibrations": "calculated", "desorption": {"log10_prefactor_per_second_at_400_C": 20.2, "log10_rate_constant_per_second": {"r²SCAN+rVV10": [7.8, 10.6, 12.3], "rev-vdW-DF2": [10.3, 12.5, "at once"], "optB88-vdW": [8.2, 10.9, 12.6], "spread": [2.5, 1.9, null]}}}, "fastest_reaction_by_r²SCAN+rVV10_at_400_C": {"equation": "SiMe₂(NMe₂)₂ → SiMe₂(NMe₂)* + NMe₂*", "doubts": ["Some of these results are doubtful; see the notes after them."], "sort": "scission of its Si–NMe₂ bond", "lengths_at_its_top_Å": {"Si–N, parting": 2.28}, "bader_charge_of_the_gas's_atoms_at_its_end_e": 0.17, "barrier_eV": {"r²SCAN+rVV10": 0.98, "rev-vdW-DF2": 0.99, "optB88-vdW": 1.02, "spread": "0.04 eV (4%)"}, "top_eV": {"r²SCAN+rVV10": -0.45, "rev-vdW-DF2": -0.18, "optB88-vdW": -0.37, "spread": "0.27 eV (60%)"}, "reaction_energy_eV": {"r²SCAN+rVV10": -1.52, "rev-vdW-DF2": -1.19, "optB88-vdW": -1.42, "spread": "0.33 eV (22%)"}, "vibrations": "calculated", "log10_prefactor_per_second_at_400_C": 11.1, "notes_on_the_results": {"doubts": ["By r²SCAN+rVV10 at 400 °C its product mostly falls back, so its rate rests on the assumed further step, and would be higher if that is quicker.", "Its reaction energy is that of a lower form of the product, to which no way was calculated."]}}, "other_reactions": [{"equation": "SiMe₂(NMe₂)₂ → C₆H₁₇N₂Si* + H*, by C–H scission, with the H going to the face's N", "r²SCAN+rVV10": {"top_eV": -0.13, "reaction_energy_eV": -0.26}, "notes_on_the_results": {"doubts": ["At 400 °C its product mostly falls back."]}}, {"equation": "SiMe₂(NMe₂)₂ → C₆H₁₇N₂Si* + H*, by C–H scission, on the face's metal atoms", "r²SCAN+rVV10": {"top_eV": 0.14, "reaction_energy_eV": -1.25}}]}, "SiO₂": {"cell": "1.45 nm², 101 atoms before the gas, 1×1 k-points and 540 eV", "whole_molecule": {"held_by": "2 hydrogen bonds between its N and the face's H", "shortest_distances_Å": {"its N to the face's H": 1.6}, "bader_charge_of_the_bound_molecule_e": 0.17, "binding_energy_eV": {"r²SCAN+rVV10": -1.3, "rev-vdW-DF2": -1.23, "optB88-vdW": -1.45, "HSE06-D3(BJ)": -1.28, "ωB97M-V": -1.21, "spread": "0.24 eV (18%)"}, "vibrations": "calculated", "desorption": {"log10_prefactor_per_second_at_400_C": 20.0, "log10_rate_constant_per_second": {"r²SCAN+rVV10": [8.5, 11.1, 12.7], "rev-vdW-DF2": [9.1, 11.5, 13.1], "optB88-vdW": [7.0, 9.9, 11.8], "HSE06-D3(BJ)": [8.6, 11.2, 12.8], "ωB97M-V": [9.3, 11.7, 13.2], "spread": [2.3, 1.8, 1.4]}}}, "fastest_reaction_by_r²SCAN+rVV10_at_400_C": {"equation": "O–H* + SiMe₂(NMe₂)₂ → O–SiMe₂(NMe₂)* + HNMe₂", "sort": "exchange of its NMe₂ with the face's O–H", "lengths_at_its_top_Å": {"O–H, parting": 1.95, "H–N, forming": 1.02, "Si–O, forming": 2.2}, "barrier_eV": {"r²SCAN+rVV10": 0.5, "rev-vdW-DF2": 0.55, "optB88-vdW": 0.45, "HSE06-D3(BJ)": 0.6, "ωB97M-V": 0.35, "spread": "0.25 eV (50%)"}, "top_eV": {"r²SCAN+rVV10": -0.8, "rev-vdW-DF2": -0.68, "optB88-vdW": -0.99, "HSE06-D3(BJ)": -0.69, "ωB97M-V": -0.86, "spread": "0.31 eV (39%)"}, "desorption_barrier_of_the_by_product_eV": {"r²SCAN+rVV10": 0.41, "rev-vdW-DF2": 0.37, "optB88-vdW": 0.54, "HSE06-D3(BJ)": 0.41, "ωB97M-V": 0.45, "spread": "0.17 eV (41%)"}, "vibrations": "calculated", "log10_prefactor_per_second_at_400_C": 11.3}}}, "inhibitor_layers": {"TiN(100)": {"form": "a layer of SiC₄H₁₂N and C₂H₆N from SiMe₂(NMe₂)₂, held by Si–N and N–Ti bonds (SiMe₂(NMe₂)₂ → SiC₄H₁₂N* + C₂H₆N*)", "molecules_in_the_cell": 2, "molecules_per_nm2": 1.1, "height_Å": 4.0, "bonds_to_the_face_of_its_largest_fragment": {"Si–N": {"for_each_molecule": 1.0, "mean_Å": 1.73}, "N–Ti": {"for_each_molecule": 1.0, "mean_Å": 2.36}}, "share_of_the_face_hidden_from_above": 0.72, "widest_opening_from_above_Å": 2.9, "widest_opening_with_one_missing_Å": 9.0, "energy_of_adding_the_first_eV": {"r²SCAN+rVV10": -1.53, "rev-vdW-DF2": -1.19, "optB88-vdW": -1.41, "spread": "0.34 eV (22%)"}, "loss_by_heat": {"equation": "C₄H₁₂NSi* → CH₃* + C₃H₉NSi*", "doubts": ["Only the scission of one of each molecule's Si–C bonds was searched. Its other bonds may part far sooner.", "Some of these results are doubtful; see the notes after them."], "top_eV": {"r²SCAN+rVV10": 1.71, "rev-vdW-DF2": 1.73, "optB88-vdW": 1.75, "spread": "0.04 eV (2%)"}, "reaction_energy_eV": {"r²SCAN+rVV10": 1.44, "rev-vdW-DF2": 1.49, "optB88-vdW": 1.44, "spread": "0.05 eV (3%)"}, "vibrations": "calculated and estimated", "log10_rate_of_crossing_its_top_per_molecule_per_second": {"r²SCAN+rVV10": [-3.3, 0.3, 2.7], "rev-vdW-DF2": [-3.5, 0.2, 2.5], "optB88-vdW": [-3.6, 0.1, 2.4], "spread": [0.3, 0.2, 0.3]}, "notes_on_the_results": {"doubts": ["By r²SCAN+rVV10 at 400 °C its product mostly falls back, so its rate of crossing is an upper limit on its decomposing by this path.", "In C₄H₁₂NSi* → CH₃* + C₃H₉NSi* nothing was followed to the gas. Its products lie where the path ended, which may be far above their lowest places. So the molecule may decompose nearly as fast as it crosses that top."]}}, "loss_by_H₂": {"equation": "C₄H₁₂NSi* + H₂ → C₄H₁₃NSi + H*", "top_eV": {"r²SCAN+rVV10": 2.3, "rev-vdW-DF2": 2.22, "optB88-vdW": 2.23, "spread": "0.08 eV (3%)"}, "reaction_energy_with_the_by_product_in_the_gas_eV": {"r²SCAN+rVV10": 2.09, "rev-vdW-DF2": 1.86, "optB88-vdW": 2.05, "spread": "0.23 eV (11%)"}, "vibrations": "calculated", "log10_rate_per_molecule_per_second": {"r²SCAN+rVV10": [-19.1, -14.0, -10.7], "rev-vdW-DF2": [-18.4, -13.4, -10.2], "optB88-vdW": [-18.4, -13.4, -10.2], "spread": [0.7, 0.6, 0.5]}, "notes_on_the_results": {"doubts": ["Bonds other than its own changed too, and the energies include that."]}}}, "SiO₂": {"form": "a layer of SiC₄H₁₂N from SiMe₂(NMe₂)₂, held by Si–O bonds, in place of some of the face's H (SiMe₂(NMe₂)₂ + H* → SiC₄H₁₂N* + C₂H₇N)", "molecules_in_the_cell": 3, "molecules_per_nm2": 2.1, "height_Å": 3.8, "bonds_to_the_face": {"Si–O": {"for_each_molecule": 1.0, "mean_Å": 1.68}}, "share_of_the_face_hidden_from_above": 0.74, "widest_opening_from_above_Å": 4.0, "widest_opening_with_one_missing_Å": 6.1, "face's_protons_left_in_the_cell": {"O–H": 3}, "energy_of_adding_the_first_eV": {"r²SCAN+rVV10": -1.47, "rev-vdW-DF2": -1.4, "optB88-vdW": -1.56, "HSE06-D3(BJ)": -1.49, "ωB97M-V": -1.41, "spread": "0.16 eV (11%)"}, "loss_by_heat": {"equation": "C₄H₁₂NOSi* + H* → C₄H₁₃NOSi", "doubts": ["Some of these results are doubtful; see the notes after them."], "top_eV": {"r²SCAN+rVV10": 2.06, "rev-vdW-DF2": 1.89, "optB88-vdW": 1.96, "HSE06-D3(BJ)": 2.03, "ωB97M-V": 2.03, "spread": "0.17 eV (8%)"}, "reaction_energy_with_the_by_product_in_the_gas_eV": {"r²SCAN+rVV10": 2.52, "rev-vdW-DF2": 2.26, "optB88-vdW": 2.59, "HSE06-D3(BJ)": 2.54, "ωB97M-V": 2.56, "spread": "0.33 eV (13%)"}, "vibrations": "calculated", "log10_rate_per_molecule_per_second": {"r²SCAN+rVV10": [-6.6, -2.2, 0.6], "rev-vdW-DF2": [-4.9, -0.9, 1.7], "optB88-vdW": [-5.7, -1.5, 1.2], "HSE06-D3(BJ)": [-6.3, -2.0, 0.8], "ωB97M-V": [-6.3, -1.9, 0.8], "spread": [1.7, 1.3, 1.1]}, "notes_on_the_results": {"doubts": ["Another proposed path, which might be lower, came to nothing in DFT.", "A path with a saddle 0.22 eV lower was passed over, for its poorer product or its other stages.", "The layer is crowded, in that its weakest molecule gains 0.5 eV less than a lone one in r²SCAN+rVV10. Any one molecule's loss can relieve that, so a fast loss may only thin the layer."]}}, "loss_by_H₂": {"equation": "C₄H₁₂NSi* + H₂ → C₄H₁₃NSi + H*", "doubts": ["Some of these results are doubtful; see the notes after them."], "top_eV": {"r²SCAN+rVV10": 2.58, "rev-vdW-DF2": 2.46, "optB88-vdW": 2.59, "HSE06-D3(BJ)": 2.54, "ωB97M-V": 2.76, "spread": "0.30 eV (12%)"}, "reaction_energy_with_the_by_product_in_the_gas_eV": {"r²SCAN+rVV10": 1.38, "rev-vdW-DF2": 1.21, "optB88-vdW": 1.52, "HSE06-D3(BJ)": 1.34, "ωB97M-V": 1.49, "spread": "0.31 eV (22%)"}, "vibrations": "calculated", "log10_rate_per_molecule_per_second": {"r²SCAN+rVV10": [-21.8, -16.1, -12.6], "rev-vdW-DF2": [-20.7, -15.3, -11.9], "optB88-vdW": [-21.9, -16.3, -12.7], "HSE06-D3(BJ)": [-21.4, -15.9, -12.3], "ωB97M-V": [-23.6, -17.5, -13.7], "spread": [2.9, 2.2, 1.8]}, "notes_on_the_results": {"doubts": ["The layer is crowded, in that its weakest molecule gains 0.5 eV less than a lone one in r²SCAN+rVV10. Any one molecule's loss can relieve that, so a fast loss may only thin the layer."]}}}}, "precursor_on_a_full_layer": {"TiN(100)": {"note": "These take the layer as given, though r²SCAN+rVV10 doesn't show it to stay at 400 or 550 °C.", "cell": "1.78 nm², with 214 atoms in the slab and its layer, 2×2 k-points and a cutoff of 540 eV", "not_searched": ["No further reaction was searched, since in the learned potential the precursor reacts freely with the face itself."], "whole_molecule": {"held_by": "bonding of its O to the face's Ti, bonding of its O to an inhibitor's Si, bonding of its Cl to the face's Ti and bonding of its Mo to the face's N", "shortest_distances_Å": {"its Cl to the face's Ti": 2.43, "its O to an inhibitor's Si": 1.81, "its O to the face's Ti": 1.9}, "height_of_its_Mo_above_the_undisturbed_layer's_highest_heavy_atom_Å": -0.8, "bader_charge_of_the_bound_molecule_e": -2.31, "binding_energy_eV": {"r²SCAN+rVV10": -5.83, "rev-vdW-DF2": -4.72, "optB88-vdW": -5.0, "spread": "1.11 eV (19%)"}, "vibrations": "estimated", "desorption": {"log10_prefactor_per_second_at_400_C": 18.9, "log10_rate_constant_per_second": {"r²SCAN+rVV10": [-36.5, -24.1, -16.3], "rev-vdW-DF2": [-25.9, -15.9, -9.5], "optB88-vdW": [-28.5, -17.9, -11.2], "spread": [10.6, 8.2, 6.8]}}}, "fastest_reaction_by_r²SCAN+rVV10_at_400_C": {"equation": "MoOCl₄ → MoOCl₃* + Cl*", "doubts": ["Some of these results are doubtful; see the notes after them."], "sort": "scission of its Mo–Cl bond", "lengths_at_its_top_Å": {"Mo–Cl, parting": 3.68}, "barrier_eV": {"r²SCAN+rVV10": 0.96, "rev-vdW-DF2": 0.87, "optB88-vdW": 0.81, "spread": "0.15 eV (16%)"}, "top_eV": {"r²SCAN+rVV10": -4.87, "rev-vdW-DF2": -3.85, "optB88-vdW": -4.19, "spread": "1.02 eV (21%)"}, "reaction_energy_eV": {"r²SCAN+rVV10": -4.91, "rev-vdW-DF2": -3.87, "optB88-vdW": -4.2, "spread": "1.04 eV (21%)"}, "vibrations": "from the clean face and estimated", "log10_prefactor_per_second_at_400_C": 13.2, "notes_on_the_results": {"doubts": ["By r²SCAN+rVV10 at 400 °C its product mostly falls back, so its rate rests on the assumed further step, and would be higher if that is quicker."]}}, "log10_rate_of_the_fastest_reaction_per_site_per_second": {"r²SCAN+rVV10": [-8.8, -6.7, -5.4], "rev-vdW-DF2": [-8.2, -6.2, -5.0], "optB88-vdW": [-7.7, -5.9, -4.7], "spread": [1.1, 0.8, 0.7]}}, "SiO₂": {"note": "These take the layer as given, though r²SCAN+rVV10 doesn't show it to stay at 550 °C.", "cell": "1.45 nm², with 152 atoms in the slab and its layer, 1×1 k-points and a cutoff of 540 eV", "doubts": ["Some of these results are doubtful; see the notes after them."], "not_searched": ["The clean face's reaction O–H* + MoOCl₄ → O–MoCl₄(OH)* wasn't searched here."], "whole_molecule": {"held_by": "the charge that it has traded with the surface, with no bond or hydrogen bond, going by distances", "shortest_distances_Å": {"its O to the face's Si": 3.15}, "height_of_its_Mo_above_the_undisturbed_layer's_highest_heavy_atom_Å": 0.5, "bader_charge_of_the_bound_molecule_e": -0.51, "binding_energy_eV": {"r²SCAN+rVV10": -0.87, "rev-vdW-DF2": -0.81, "optB88-vdW": -1.06, "HSE06-D3(BJ)": -0.91, "spread": "0.25 eV (29%)"}, "vibrations": "estimated", "desorption": {"log10_prefactor_per_second_at_400_C": 16.6, "log10_rate_constant_per_second": {"r²SCAN+rVV10": [9.6, 11.2, 12.1], "rev-vdW-DF2": [10.1, 11.6, 12.5], "optB88-vdW": [7.7, 9.7, 11.0], "HSE06-D3(BJ)": [9.1, 10.8, 11.9], "spread": [2.4, 1.9, 1.5]}}}, "fastest_reaction_by_r²SCAN+rVV10_at_400_C": {"equation": "O–H* + MoOCl₄ → O–MoOCl₃* + HCl", "sort": "exchange of its Cl with the face's O–H", "lengths_at_its_top_Å": {"O–H, parting": 1.19, "H–Cl, forming": 1.59, "Mo–O, forming": 2.07}, "barrier_eV": {"r²SCAN+rVV10": 1.15, "rev-vdW-DF2": 1.37, "optB88-vdW": 1.38, "HSE06-D3(BJ)": 1.48, "spread": "0.33 eV (29%)"}, "top_eV": {"r²SCAN+rVV10": 0.28, "rev-vdW-DF2": 0.56, "optB88-vdW": 0.32, "HSE06-D3(BJ)": 0.57, "spread": "0.29 eV (104%)"}, "reaction_energy_with_the_by_product_in_the_gas_eV": {"r²SCAN+rVV10": 0.07, "rev-vdW-DF2": 0.21, "optB88-vdW": -0.01, "HSE06-D3(BJ)": 0.23, "spread": "0.24 eV"}, "desorption_barrier_of_the_by_product_eV": "The products lie under 0.1 eV higher apart than where the path ended, which may be a strained state.", "vibrations": "calculated and from the clean face and estimated", "log10_prefactor_per_second_at_400_C": 11.8}, "log10_rate_of_the_fastest_reaction_per_site_per_second": {"r²SCAN+rVV10": [-3.4, -2.9, -2.5], "rev-vdW-DF2": [-6.0, -4.9, -4.2], "optB88-vdW": [-3.8, -3.2, -2.7], "HSE06-D3(BJ)": [-6.2, -5.0, -4.2], "spread": [2.8, 2.1, 1.7]}, "other_reactions": [{"equation": "O–[C₄H₁₂NSi]* + MoOCl₄ → O–MoCl₄(O[C₄H₁₂NSi])*, where the inhibitor's group is in square brackets", "r²SCAN+rVV10": {"top_eV": 1.2, "reaction_energy_eV": -0.03}, "notes_on_the_results": {"doubts": ["At 400 °C its product mostly falls back."]}}], "notes_on_the_results": {"doubts": ["The bound precursor is partly or wholly an ion, with no bond to the face or the layer. Such ions repel, so this binding holds only for about one to a cell, and doesn't show that they would fill the sites."]}}}, "precursor_on_a_layer_with_one_molecule_missing": {"TiN(100)": {"note": "These take the layer as given, though r²SCAN+rVV10 doesn't show it to stay at 400 or 550 °C.", "cell": "1.78 nm², with 187 atoms in the slab and its layer, 2×2 k-points and a cutoff of 540 eV", "whole_molecule": {"held_by": "bonding of its O to the face's Ti, bonding of its Cl to the face's Ti and bonding of its Mo to the face's N", "shortest_distances_Å": {"its Cl to the face's Ti": 2.43, "its O to the face's Ti": 1.77}, "height_of_its_Mo_above_the_undisturbed_layer's_highest_heavy_atom_Å": -0.7, "bader_charge_of_the_bound_molecule_e": -1.89, "binding_energy_eV": {"r²SCAN+rVV10": -6.59, "rev-vdW-DF2": -5.45, "optB88-vdW": -5.78, "spread": "1.14 eV (17%)"}, "vibrations": "estimated", "desorption": {"log10_prefactor_per_second_at_400_C": 18.9, "log10_rate_constant_per_second": {"r²SCAN+rVV10": [-43.9, -29.9, -21.0], "rev-vdW-DF2": [-32.9, -21.3, -14.0], "optB88-vdW": [-36.0, -23.8, -16.0], "spread": [11.0, 8.6, 7.0]}}}, "reactions": "No further reaction was searched, since in the learned potential the precursor reacts freely with the face itself. The products of scission of its Mo–Cl bond didn't keep their bonds as DFT relaxed them."}, "SiO₂": {"note": "These take the layer as given, though r²SCAN+rVV10 doesn't show it to stay at 550 °C.", "cell": "1.45 nm², with 135 atoms in the slab and its layer, 1×1 k-points and a cutoff of 540 eV", "doubts": ["Some of these results are doubtful; see the notes after them."], "not_searched": ["The clean face's reaction O–H* + MoOCl₄ → O–MoCl₄(OH)* wasn't searched here."], "whole_molecule": {"held_by": "the charge that it has traded with the surface, with hydrogen bonding of its Cl to the face's H", "shortest_distances_Å": {"its Cl to the face's H": 2.18}, "height_of_its_Mo_above_the_undisturbed_layer's_highest_heavy_atom_Å": -1.0, "bader_charge_of_the_bound_molecule_e": -0.5, "binding_energy_eV": {"r²SCAN+rVV10": -0.78, "rev-vdW-DF2": -0.64, "optB88-vdW": -0.98, "HSE06-D3(BJ)": -0.85, "spread": "0.34 eV (44%)"}, "vibrations": "estimated", "desorption": {"log10_prefactor_per_second_at_400_C": 16.6, "log10_rate_constant_per_second": {"r²SCAN+rVV10": [10.5, 11.8, 12.7], "rev-vdW-DF2": [11.8, 12.9, "at once"], "optB88-vdW": [8.5, 10.3, 11.4], "HSE06-D3(BJ)": [9.8, 11.3, 12.3], "spread": [3.3, 2.6, null]}}}, "fastest_reaction_by_r²SCAN+rVV10_at_400_C": {"equation": "O–H* + MoOCl₄ → O–MoOCl₃* + HCl", "sort": "exchange of its Cl with the face's O–H", "lengths_at_its_top_Å": {"O–H, parting": 1.33, "H–Cl, forming": 1.47, "Mo–O, forming": 2.1}, "barrier_eV": {"r²SCAN+rVV10": 0.91, "rev-vdW-DF2": 0.99, "optB88-vdW": 1.07, "HSE06-D3(BJ)": 1.07, "spread": "0.16 eV (18%)"}, "top_eV": {"r²SCAN+rVV10": 0.14, "rev-vdW-DF2": 0.35, "optB88-vdW": 0.09, "HSE06-D3(BJ)": 0.22, "spread": "0.26 eV (186%)"}, "reaction_energy_with_the_by_product_in_the_gas_eV": {"r²SCAN+rVV10": 0.02, "rev-vdW-DF2": 0.1, "optB88-vdW": -0.12, "HSE06-D3(BJ)": -0.02, "spread": "0.22 eV"}, "desorption_barrier_of_the_by_product_eV": {"r²SCAN+rVV10": 0.41, "rev-vdW-DF2": 0.35, "optB88-vdW": 0.41, "HSE06-D3(BJ)": 0.38, "spread": "0.06 eV (15%)"}, "vibrations": "calculated and from the clean face and estimated", "log10_prefactor_per_second_at_400_C": 12.9, "notes_on_the_results": {"doubts": ["The search met a form of the layer that lies 0.30 eV below the one that it was given, and its energies count from that."]}}, "log10_rate_of_the_fastest_reaction_per_site_per_second": {"r²SCAN+rVV10": [-1.1, -0.8, -0.6], "rev-vdW-DF2": [-3.1, -2.4, -1.9], "optB88-vdW": [-0.6, -0.5, -0.3], "HSE06-D3(BJ)": [-1.9, -1.5, -1.1], "spread": [2.5, 1.9, 1.6]}, "other_reactions": [{"equation": "O–[C₄H₁₂NSi]* + MoOCl₄ → O–MoCl₄(O[C₄H₁₂NSi])*, where the inhibitor's group is in square brackets", "r²SCAN+rVV10": {"top_eV": 1.52, "reaction_energy_eV": 0.12}, "notes_on_the_results": {"doubts": ["At 400 °C its product mostly falls back.", "The search met a form of the layer that lies 0.30 eV below the one that it was given, and its energies count from that."]}}], "notes_on_the_results": {"doubts": ["The bound precursor is partly or wholly an ion, with no bond to the face or the layer. Such ions repel, so this binding holds only for about one to a cell, and doesn't show that they would fill the sites.", "The search met a form of the layer that lies 0.30 eV below the one that it was given, and its energies count from that."]}}}, "comparison": {"about": "These are calculated steps on ideal slabs, and no forecast of whether or where a film grows, even where the methods agree. A rule that we built on such steps called 22 of 50 published cases of selective deposition rightly (44%), where always saying “no selectivity” gets 25. What follows comes from the same states as the rates above. The precursor's uptake is how often an empty site gains it for at least a second. Where the bound molecule stays that long, every collision is assumed to count, less any that a calculated saddle before that state turns back. Otherwise it's the collisions times the chance of its likeliest reaction that leaves its central atom there. It has a range where a product can fall back or carry that atom off, or where the whole molecule, if it ignored its neighbours, would fill most sites but leaves within a second, as the further step that uses that state up takes a second or no time. Where r²SCAN+rVV10 has a by-product leave within that second, its calculated exit is the further step, and gives no range. By our own criterion the inhibitor stays where a lone molecule takes the layer's form within 100 s at 100 Pa, and then can't return to the gas within a second. A form that loses an H to a metal, or an acidic one to a bare metallic nitride's N or a metal's adsorbed O (whose hop to the metal is assumed), stays instead unless it's over 0.2 eV uphill in free energy, with that H adsorbed or gone as H₂ at 0.1 Pa, and always where we lack the H's energy. The layer is then taken to be complete, unless heat removes one of its molecules, or takes one over the top of a scission on a metal (other than a β hydrogen's), within a second, which may only thin it, and the precursor then has no rate. Nor has it where a form that wouldn't last crosses such a top, or loses one of two fragments other than H, sooner than it returns to the gas. Otherwise, where no form stays the surface is taken to be clean, though a few molecules may still break there, and where only another form does, whose layer wasn't calculated, the precursor has no rate. A layer is full by our own cut-off on what a further molecule gains, and a missing molecule's site is as it was before the inhibitor came. Further bonds, cross-links and reactions of a molecule's leftover ligands are left out, and only a few sorts of loss were searched. A form that has given off a by-product is assumed not to return, though on a hydroxylated oxide it might, by taking a neighbouring OH's proton.", "the_inhibitor's_fate": {"TiN(100)": {"note": "These leave out a possible way of decomposing, which wasn't searched.", "r²SCAN+rVV10": ["stays", "doesn't stay", "doesn't stay"], "rev-vdW-DF2": ["doesn't stay", "doesn't stay", "doesn't stay"], "optB88-vdW": ["stays", "doesn't stay", "doesn't stay"]}, "SiO₂": {"r²SCAN+rVV10": ["stays", "stays", "thins or decomposes"], "rev-vdW-DF2": ["stays", "stays", "thins or decomposes"], "optB88-vdW": ["stays", "stays", "thins or decomposes"], "HSE06-D3(BJ)": ["stays", "stays", "thins or decomposes"], "ωB97M-V": ["stays", "stays", "thins or decomposes"]}}, "log10_of_the_precursor's_uptake_on_TiN(100)_over_that_on_SiO₂": {"without the inhibitor": {"r²SCAN+rVV10": [2.7, 3.1, 3.3], "rev-vdW-DF2": [3.6, 3.8, 3.8], "optB88-vdW": [2.4, 2.8, 3.0], "spread": [1.2, 1.0, 0.8]}}, "at_400_C": {"the inhibitor": "By r²SCAN+rVV10, on TiN(100) the inhibitor doesn't stay, and on SiO₂ it stays. On SiO₂ heat removes a better-held molecule of the layer in very roughly 10^2 s (C₄H₁₂NOSi* + H* → C₄H₁₃NOSi, +2.5 eV), which may only thin it, as it's crowded. What that leaves can differ from the calculated gap. On SiO₂ one more molecule would still lower the free energy, by up to 0.5 eV, so a real layer may be denser, and may block better. On SiO₂ each of its molecules keeps a reactive group on its Si, whose further reactions are left out.", "without the inhibitor": "By r²SCAN+rVV10, on TiN(100) the precursor binds by 6.1 eV and stays, and is assumed to be taken up at every collision, which is an upper limit, as any barrier on its way in is left out. On TiN(100) its bound state already has a bond far longer than in the gas, and so is partly reacted. On SiO₂ the precursor is taken up by reacting (O–H* + MoOCl₄ → O–MoOCl₃* + HCl), at about 10^1 s⁻¹. On SiO₂ that reaction may have an easier way than the one that is given, so the rate may be too low. Its calculated uptake is at least tenfold faster on TiN(100) by all 3 methods. It's over 1 s⁻¹ on both by all 3 methods."}}, "run_times": {"about": "Measured hours of all the calculations that this pair draws on, most of which other records share. A card is a GPU.", "programs": ["dft", "dft", "PET-MAD-S 1.6.0", "simple-dftd3 1.7"], "r²SCAN+rVV10": {"core_hours": 1464.36}, "rev-vdW-DF2": {"core_hours": 98.77}, "optB88-vdW": {"core_hours": 109.05}, "HSE06-D3(BJ)": {"core_hours": 10.94, "card_hours": 0.17}, "ωB97M-V": {"core_hours": 29.79, "card_hours": 0.19}, "searches, and other runs": {"core_hours": 593.39, "card_hours": 0.2}}}